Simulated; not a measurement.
{"formula": "K(H2SO4)(HSO4)", "space_group": "P2_1/c", "property": "band gap under pressure", "method": {"name": "r²SCAN, from cells of slightly less and more volume with the shape and atoms relaxed, at 0 K", "program": "dft", "known_error": "In our tests of r²SCAN on nine mostly stiff crystals without moments, the gap's dE/d ln V was on average 1.0 eV from the measured one and its dE/dP 7 meV per GPa, though a soft crystal's error per GPa can be many times that."}, "notes": ["The remaining notes are on the crystal's structure and ground state.", "The gap in r²SCAN is typically 20 to 30% too narrow, by our tests."], "structure": {"cell": {"a": 7.663, "b": 11.45, "c": 8.61, "beta": 112.01}, "sites": [["K", "4e", 0.1435, 0.2485, 0.0546], ["H", "4e", 0.2306, 0.5817, 0.4936], ["H", "4e", 0.2528, 0.62, 0.8496], ["H", "4e", 0.3537, 0.5703, 0.2026], ["S", "4e", 0.065, 0.4995, 0.2627], ["S", "4e", 0.4295, 0.7092, 0.0711], ["O", "4e", 0.0375, 0.6109, 0.755], ["O", "4e", 0.0506, 0.1032, 0.2741], ["O", "4e", 0.1923, 0.5006, 0.4552], ["O", "4e", 0.1914, 0.0074, 0.6698], ["O", "4e", 0.2608, 0.7237, 0.5466], ["O", "4e", 0.3992, 0.2281, 0.8961], ["O", "4e", 0.3932, 0.6318, 0.9154], ["O", "4e", 0.4674, 0.6245, 0.2186]], "relaxed_in": "r²SCAN", "starting_structure": "a calculated one from the Materials Project"}, "values": {"gap_slope_with_pressure_meV_per_GPa": 132, "gap_slope_with_log_volume_eV": -2.16, "least_direct_gap_slope_with_log_volume_eV": -2.45, "hydrostatic_bulk_modulus_GPa": 16.4}, "ground_state": {"method": "r²SCAN", "program": "dft", "energy_above_hull_meV_per_atom": 0, "band_gap_eV": 6.54, "magnetic_order": "none"}, "notes_on_the_results": {"notes": ["With 2% less and more volume (steps of 0.02 in ln V), and the shape and atoms relaxed, the pressure changes by +0.35 and −0.31 GPa, which is a bulk modulus of 16.4 GPa. Each 1% of volume changes a by 0.42%, b by 0.23% and c by 0.36%, and the angles too.", "The r²SCAN gap changes by +44 meV when squeezed and by −43 meV when stretched, so dE/d ln V is −2.16 eV and dE/dP is 132.2 meV per GPa.", "The least direct gap changes by +50 meV when squeezed and by −48 meV when stretched, so its dE/d ln V is −2.45 eV and its dE/dP is 150.0 meV per GPa."]}, "run_times": {"this_property": ["r²SCAN relaxation in a fixed cell, 7 runs (56 atoms, 60 k-points): from 30 s (2 steps) to 90 s (10 steps) on 16 vCPUs (AMD EPYC), summing to 7.8 min.", "r²SCAN single point with band energies, 3 runs (56 atoms, 20 k-points, bands at 17 k-points): 10 to 16 s each on 16 vCPUs (AMD EPYC), summing to 42 s.", "Together these used 2.3 vCPU-hours."]}}